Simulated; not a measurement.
{"formula": "Mg3Pd4Ga", "space_group": "I4/mmm", "property": "orbital make-up of the electronic states", "method": {"name": "r²SCAN, with Löwdin's projections of the states", "program": "our DFT code", "known_error": "In our tests on 61 crystals, our DFT code and VASP agreed within 0.05 eV on a centre and 1 point on a share nine times in ten, but another choice of orbitals often changes a share by 10 to 60% of itself, and typically moves a centre by 0.1 eV, or by 0.3 for an early metal's d and 0.7 for a metal's p."}, "notes": ["Our DFT code projects the states on free atoms' orbitals, made orthogonal by Löwdin's method, and our own script averages over energy, so counts and shares are approximate.", "A shell's centre is the mean energy of the middle 80% of its filled states, over all its element's atoms, and its marks are the means around their 10% and 90% points. Its count includes its share of the bonds, so a formally empty shell has one too.", "Energies are from the Fermi level, and states are counted down to −12 eV, or −17 for Ga 4s and Ga 4p. A shell may have gaps between its marks, so its centre is a mean and needn't be a level. Weight in a distant band can pull a mark far out, and the centre too.", "Densities of states are of both spins, and are converged to about 5%, except beside narrow peaks and in dips. Those at the Fermi level are averaged over about 0.1 eV, so beside a steep edge they take in its tail."], "caution": "Some of these results are doubtful; see the notes after them.", "values": {"filled_shells": {"Pd 4d": {"electrons_per_atom": 9.6, "centre_eV": -3.41, "lower_mark_eV": -4.8, "upper_mark_eV": -2.2}, "Ga 4s": {"electrons_per_atom": 1.3, "centre_eV": -7.08, "lower_mark_eV": -8.8, "upper_mark_eV": -1.8}, "Ga 4p": {"electrons_per_atom": 2.6, "centre_eV": -3.53, "lower_mark_eV": -6.0, "upper_mark_eV": -0.4}}, "states_at_the_fermi_level_per_eV_per_atom": 0.4, "mean_states_per_eV_per_atom_in_ranges_from_the_fermi_level": {"−1.5 to 0 eV": 0.28, "−0.3 to 0 eV": 0.4, "0 to 0.3 eV": 0.38, "0 to 1.5 eV": 0.3}, "shares_at_the_fermi_level_percent": {"Pd 4d": 33, "Ga 4p": 20, "Ga 4s": 3, "the rest": 44}, "states_at_the_fermi_level_per_eV_per_atom_of_its_element": {"Pd 4d": 0.27, "Ga 4s": 0.092, "Ga 4p": 0.64}}, "structure": {"cell": {"a": 4.32, "c": 13.125}, "sites": [["Mg", "2a", 0, 0, 0], ["Mg", "4e", 0, 0, 0.2501], ["Pd", "8g", 0, 0.5, 0.1198], ["Ga", "2b", 0, 0, 0.5]], "relaxed_in": "r²SCAN", "starting_structure": "a calculated one from the Alexandria database"}, "ground_state": {"method": "r²SCAN", "program": "our DFT code", "energy_above_hull_meV_per_atom": 1, "magnetic_order": "none"}, "notes_on_the_results": {"notes": ["Within 1.5 eV of the Fermi level the density of states, per eV and atom and averaged over about 0.1 eV, is highest (0.42) at −0.10 eV. Within 1.5 eV of the Fermi level it is lowest (0.22) at −1.25 eV.", "The rest of the states lies in shells that aren't named, such as most elements' outer s, or in no orbital, as between the atoms. At the Fermi level it is so large that the named shells are a poor description. Most metals' empty p shells aren't projected on, so their neighbours' counts and shares take in part of that weight."]}, "run_times": {"this_property": ["Our DFT code, r²SCAN single point with density of states (8 atoms, 9×9×9 k-mesh, 16×16×16 k-mesh for the density of states): 16 s on 16 vCPUs (AMD EPYC)."]}}